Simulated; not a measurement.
{"material": "P6/mmm TiB₂(10-12) on Im-3m Nb(110)", "family": "joints between two conductors", "design": {"substrate": "Nb", "film": "TiB2", "fit": 1}, "method": "One abrupt interface between two stoichiometric slabs in vacuum, at 0 K, with the film strained to the substrate. Indices are on the axes of each space group's standard setting. Each crystal was relaxed beforehand in r²SCAN+rVV10 in VASP. The learned potential PET-MAD ranked its faces and endings, and with D3 chose the arrangement, and but for magnetic metals and some other magnets set the film's thinning and inner displacements and each slab's far face, which DFT holds as they are. r²SCAN+rVV10 in our DFT code (PAW, 480 eV, dipole correction) relaxed up to 6 Å on each side of the interface, and the same atoms of each slab alone, for up to three pairs of endings. The values are those of the pair with the highest work of separation less the cost of its two cuts, which is the potential's less what the bare slabs gain in DFT.", "check_against_measurements": {"summary": "The works were compared with published values for 30 pairs. The 6 pairs of solid elements, whose values rest on estimated surface energies, were 0.27 J/m² off (root mean square), but the 24 of a metal on a carbide, nitride or boride, mostly measured as liquid drops and then raised by 28% (the median by which the solid metals' calculated surface energies exceed their liquids' measured surface tensions), were 1.3 J/m² too high on average, and their differences hardly beat predicting none (1.15 against 1.26 J/m²). The work functions of 41 faces, nearly all of elements, were 0.31 eV off, and 0.11 eV too low on average. Works between other compounds, and the distance, are unchecked. About a fifth of the library was added after this comparison: most of its magnets, ordered alloys and semimetals, every crystal of over 24 atoms, and those with Pr, Nd or a noble gas.", "properties": {"work of separation": {"bar": "missed, with an error in a change of 1.18 J/m², against a bar of 0.45 and 1.44 for predicting no change", "least_change_taken_as_resolved": "1.45 J/m²"}, "contact potential": {"bar": "missed, with an error in a change of 0.41 eV, against a bar of 0.30 and 0.82 for predicting no change", "least_change_taken_as_resolved": "0.45 eV"}}}, "warnings": ["Nothing tests how far the two crystals would react in time, or whether this interface could be grown. Other faces, endings or oxygen contents can give very different values."], "substrate": {"formula": "Nb", "space_group": "Im-3m", "lattice_lengths_A": [3.294, 3.294, 3.294], "face": "(110)", "cells_in_the_ending": 1, "outer_planes_before_relaxing": "Nb, Nb at 2.3 Å", "bare_work_function_eV": 4.71}, "film": {"formula": "TiB2", "space_group": "P6/mmm", "lattice_lengths_A": [3.026, 3.026, 3.219], "face": "(10-12)", "cells_in_the_ending": 1, "outer_planes_before_relaxing": "B, B at 0.5 Å, Ti at 0.9 Å, B at 1.4 Å", "on_the_relaxed_bare_face": "each element's outermost atom lies at a depth of 0.0 Å for B and 0.7 Å for Ti", "note": "The lattice lengths are the unstrained crystal's, and the bare levels the strained film's.", "bare_work_function_eV": 5.12}, "fit": "5 cells of TiB₂(10-12) on 12 of Nb(110), with [5-4-1-3] along [1-1-1], in 92.1 Å² and 180 atoms; the film is strained by −0.1% and −0.9% in the plane and +0.2% along its normal", "values": {"work_of_separation_J_per_m2": 5.06, "shortest_distance_across_A": 2.26, "contact_potential_eV": 0.4}, "standard_errors": {}, "definitions": {"work_of_separation_J_per_m2": "The energy to part the interface into two relaxed slabs, with the film still strained.", "shortest_distance_across_A": "The shortest distance between an atom of the substrate and one of the film.", "contact_potential_eV": "The film's work function less the substrate's, on the bare faces that join."}, "search": ["the learned potential PET-MAD, with D3's dispersion, relaxed 32 placings of 2 pairs of endings, and has a work of separation of 5.59 J/m² for this one", "TiB₂ ends, before relaxing and in one cell of its face, in B, B at 0.5 Å, Ti at 0.9 Å, B at 1.4 Å"], "other_endings": ["in the same DFT with TiB₂ ending in Ti, B at 0.5 Å, B at 0.9 Å, Ti at 1.4 Å, which ranks 0.73 J/m² behind: contact potential −1.28 eV and work of separation 4.31 J/m², with a bare work function of 3.44 eV for TiB₂ and B–Nb nearest across (its joined cell's furthest atom, of Nb, moved 0.44 Å)"], "bonding": "shortest distance across 2.26 Å (B–Nb, the film's atom first); contacts within 1.17 times their covalent radii and 0.7 Å of both atoms' shortest: B–Nb 47.8 per nm² at 2.26–2.62 Å, Ti–Nb 10.9 per nm² at 2.67–3.08 Å", "structure": {"cell_A": [[-8.559, 0.0, 0.0], [-1.902, -10.759, 0.0], [0.0, 0.0, 34.56]], "symbols": "Nb Nb Nb Nb Nb Nb Nb Nb Nb Nb Nb Nb Nb Nb Nb Nb Nb Nb Nb Nb Nb Nb Nb Nb Nb Nb Nb Nb Nb Nb Nb Nb Nb Nb Nb Nb Nb Nb Nb Nb Nb Nb Nb Nb Nb Nb Nb Nb Nb Nb Nb Nb Nb Nb Nb Nb Nb Nb Nb Nb Ti B B Ti B B Ti B B Ti B B Ti B B Ti B B Ti B B Ti B B Ti B B Ti B B Ti B B Ti B B Ti B B Ti B B Ti B B Ti B B Ti B B Ti B B Ti B B Ti B B Ti B B Ti B B Ti B B Ti B B Ti B B Ti B B Ti B B Ti B B Ti B B Ti B B Ti B B Ti B B Ti B B Ti B B Ti B B Ti B B Ti B B Ti B B Ti B B Ti B B", "substrate_atoms": 60, "positions_from_the_learned_potential_A": [[-8.56, -8.07, 6.73], [-7.61, -6.73, 8.96], [-8.56, -8.07, 11.31], [-7.67, -6.64, 13.84], [-8.64, -7.81, 16.8], [-5.71, -8.07, 6.73], [-4.76, -6.73, 8.96], [-5.71, -8.07, 11.31], [-4.82, -6.79, 13.4], [-5.97, -8.2, 15.63], [-6.66, -5.38, 6.73], [-5.71, -4.04, 8.96], [-6.66, -5.38, 11.31], [-5.71, -4.06, 13.82], [-6.6, -5.51, 16.89], [-7.61, -2.69, 6.73], [-6.66, -1.35, 8.96], [-7.61, -2.69, 11.31], [-6.66, -1.38, 13.51], [-7.46, -2.53, 15.87], [-2.86, -8.07, 6.73], [-1.9, -6.73, 8.96], [-2.85, -8.07, 11.31], [-1.85, -6.68, 13.63], [-3.09, -8.12, 15.8], [-3.81, -5.38, 6.73], [-2.86, -4.04, 8.96], [-3.8, -5.38, 11.31], [-2.85, -3.99, 13.62], [-3.94, -5.72, 15.65], [-4.76, -2.69, 6.73], [-3.81, -1.35, 8.96], [-4.75, -2.69, 11.31], [-3.84, -1.43, 13.74], [-4.43, -3.27, 16.83], [-5.71, -0.0, 6.73], [-6.66, -9.42, 8.96], [-5.71, -0.0, 11.31], [-6.69, -9.5, 13.43], [-7.8, -10.75, 15.7], [-0.95, -5.38, 6.73], [-8.56, -4.04, 8.96], [-0.95, -5.38, 11.31], [-8.55, -3.96, 13.61], [-1.07, -5.01, 15.93], [-1.9, -2.69, 6.73], [-0.95, -1.35, 8.96], [-1.9, -2.69, 11.31], [-0.89, -1.22, 13.66], [-1.8, -2.27, 15.94], [-2.86, -0.0, 6.73], [-3.81, -9.42, 8.96], [-2.85, -0.0, 11.31], [-3.83, -9.46, 13.63], [-5.05, -10.75, 16.04], [-0.0, -0.0, 6.73], [-9.51, -9.42, 8.96], [0.0, 0.0, 11.31], [-9.5, -9.31, 13.82], [-2.05, -10.24, 16.74], [-3.96, -3.9, 27.83], [-7.74, -4.4, 27.39], [-8.26, -6.0, 27.14], [-1.31, -4.41, 26.53], [-3.0, -2.75, 26.1], [-3.51, -4.36, 25.64], [-9.35, -7.03, 25.14], [-8.92, -3.24, 24.7], [-0.87, -4.85, 24.26], [-2.53, -3.21, 23.8], [-8.37, -5.88, 23.33], [-8.89, -7.48, 22.88], [-2.0, -5.85, 22.44], [-1.56, -2.06, 21.98], [-2.08, -3.66, 21.54], [-7.92, -6.35, 21.06], [-1.02, -4.71, 20.66], [-1.54, -6.33, 20.19], [-3.19, -4.64, 19.69], [-6.94, -5.19, 19.27], [-3.24, -2.45, 18.75], [-9.13, -5.2, 18.51], [-2.16, -3.56, 17.87], [-2.76, -5.08, 17.5], [-1.87, -1.75, 27.83], [-5.65, -2.25, 27.39], [-6.16, -3.85, 27.14], [-7.77, -2.26, 26.53], [-0.91, -0.6, 26.1], [-1.41, -2.2, 25.64], [-7.25, -4.88, 25.14], [-6.83, -1.09, 24.7], [-7.34, -2.69, 24.26], [-0.44, -1.06, 23.8], [-6.28, -3.73, 23.33], [-6.8, -5.33, 22.88], [-8.46, -3.69, 22.45], [-9.92, -10.67, 21.97], [-8.54, -1.51, 21.53], [-5.81, -4.18, 21.07], [-7.47, -2.55, 20.66], [-7.99, -4.16, 20.23], [-1.09, -2.53, 19.7], [-4.82, -3.01, 19.25], [-1.2, -0.38, 18.68], [-7.01, -3.02, 18.5], [-8.66, -1.53, 17.81], [-9.05, -3.19, 17.53], [-10.24, -10.36, 27.83], [-3.55, -0.1, 27.39], [-4.07, -1.69, 27.14], [-5.68, -0.11, 26.53], [-9.27, -9.21, 26.1], [-7.88, -0.05, 25.64], [-5.16, -2.73, 25.14], [-6.64, -9.7, 24.7], [-5.24, -0.54, 24.26], [-8.81, -9.66, 23.8], [-4.19, -1.58, 23.33], [-4.7, -3.18, 22.88], [-6.36, -1.54, 22.44], [-7.83, -8.52, 21.96], [-8.35, -10.11, 21.51], [-3.71, -2.02, 21.05], [-5.38, -0.39, 20.61], [-5.88, -1.98, 20.2], [-7.57, -0.39, 19.67], [-2.76, -0.86, 19.18], [-9.55, -8.97, 18.73], [-4.92, -0.85, 18.36], [-8.48, -10.02, 17.84], [-7.05, -0.92, 17.48], [-8.15, -8.21, 27.83], [-3.36, -8.71, 27.39], [-3.88, -10.3, 27.14], [-5.49, -8.72, 26.53], [-7.18, -7.06, 26.1], [-7.69, -8.66, 25.64], [-3.07, -0.58, 25.14], [-4.54, -7.55, 24.7], [-5.05, -9.15, 24.26], [-6.72, -7.51, 23.8], [-4.0, -10.19, 23.33], [-2.61, -1.02, 22.88], [-6.17, -10.15, 22.43], [-5.74, -6.37, 21.97], [-6.26, -7.96, 21.51], [-3.53, -10.64, 21.02], [-5.19, -9.0, 20.6], [-5.7, -10.59, 20.14], [-7.37, -8.98, 19.65], [-2.56, -9.53, 19.17], [-7.47, -6.79, 18.77], [-4.71, -9.35, 18.32], [-6.42, -7.79, 17.85], [-6.86, -9.46, 17.38], [-6.06, -6.05, 27.83], [-1.27, -6.56, 27.39], [-1.79, -8.15, 27.14], [-3.4, -6.57, 26.53], [-5.09, -4.9, 26.1], [-5.6, -6.51, 25.64], [-2.88, -9.18, 25.14], [-2.45, -5.39, 24.7], [-2.96, -7.0, 24.26], [-4.63, -5.36, 23.8], [-1.91, -8.04, 23.33], [-2.42, -9.63, 22.88], [-4.08, -8.0, 22.42], [-3.65, -4.22, 21.98], [-4.17, -5.81, 21.52], [-10.01, -8.5, 21.04], [-3.11, -6.86, 20.61], [-3.61, -8.46, 20.13], [-5.29, -6.8, 19.66], [-9.05, -7.37, 19.22], [-5.38, -4.59, 18.8], [-2.65, -7.26, 18.32], [-4.34, -5.6, 17.91], [-4.82, -7.18, 17.35]], "relaxed_positions_A": [[-8.56, -8.07, 6.73], [-7.61, -6.73, 8.96], [-8.56, -8.07, 11.31], [-7.69, -6.64, 13.74], [-8.62, -7.79, 16.8], [-5.71, -8.07, 6.73], [-4.76, -6.73, 8.96], [-5.71, -8.07, 11.31], [-4.8, -6.81, 13.41], [-5.93, -8.22, 15.63], [-6.66, -5.38, 6.73], [-5.71, -4.04, 8.96], [-6.66, -5.38, 11.31], [-5.72, -4.06, 13.75], [-6.57, -5.53, 16.88], [-7.61, -2.69, 6.73], [-6.66, -1.35, 8.96], [-7.61, -2.69, 11.31], [-6.67, -1.36, 13.49], [-7.47, -2.52, 15.83], [-2.86, -8.07, 6.73], [-1.9, -6.73, 8.96], [-2.85, -8.07, 11.31], [-1.88, -6.69, 13.6], [-3.05, -8.08, 15.81], [-3.81, -5.38, 6.73], [-2.86, -4.04, 8.96], [-3.8, -5.38, 11.31], [-2.85, -4.0, 13.62], [-4.0, -5.77, 15.63], [-4.76, -2.69, 6.73], [-3.81, -1.35, 8.96], [-4.75, -2.69, 11.31], [-3.84, -1.41, 13.73], [-4.36, -3.32, 16.81], [-5.71, -0.0, 6.73], [-6.66, -9.42, 8.96], [-5.71, 0.0, 11.31], [-6.67, -9.48, 13.44], [-7.78, -10.75, 15.68], [-0.95, -5.38, 6.73], [-8.56, -4.04, 8.96], [-0.95, -5.38, 11.31], [-8.55, -3.97, 13.61], [-1.19, -4.93, 15.91], [-1.9, -2.69, 6.73], [-0.95, -1.35, 8.96], [-1.9, -2.69, 11.31], [-0.89, -1.27, 13.6], [-1.78, -2.21, 15.93], [-2.86, -0.0, 6.73], [-3.81, -9.42, 8.96], [-2.85, 0.0, 11.31], [-3.82, -9.46, 13.63], [-5.03, -10.72, 16.04], [-0.0, -0.0, 6.73], [-9.51, -9.42, 8.96], [0.0, 0.0, 11.31], [-9.52, -9.31, 13.74], [-2.06, -10.25, 16.73], [-3.96, -3.91, 27.87], [-7.73, -4.41, 27.43], [-8.25, -6.0, 27.18], [-1.3, -4.42, 26.57], [-2.99, -2.76, 26.14], [-3.5, -4.36, 25.68], [-9.34, -7.04, 25.18], [-8.91, -3.25, 24.74], [-0.86, -4.85, 24.3], [-2.53, -3.21, 23.84], [-8.36, -5.89, 23.37], [-8.88, -7.48, 22.93], [-1.99, -5.85, 22.47], [-1.55, -2.06, 22.0], [-2.07, -3.66, 21.56], [-7.91, -6.35, 21.09], [-1.02, -4.71, 20.67], [-1.53, -6.32, 20.2], [-3.19, -4.63, 19.72], [-6.94, -5.18, 19.27], [-3.24, -2.45, 18.75], [-9.12, -5.19, 18.5], [-2.15, -3.56, 17.87], [-2.76, -5.11, 17.53], [-1.86, -1.76, 27.87], [-5.64, -2.26, 27.43], [-6.16, -3.85, 27.18], [-7.77, -2.27, 26.57], [-0.9, -0.61, 26.14], [-1.41, -2.21, 25.68], [-7.25, -4.89, 25.18], [-6.82, -1.1, 24.74], [-7.33, -2.7, 24.3], [-0.43, -1.06, 23.84], [-6.27, -3.74, 23.37], [-6.79, -5.33, 22.93], [-8.45, -3.69, 22.48], [-9.92, -10.67, 22.0], [-8.53, -1.5, 21.55], [-5.81, -4.18, 21.09], [-7.47, -2.55, 20.66], [-7.99, -4.16, 20.23], [-1.09, -2.53, 19.72], [-4.83, -3.01, 19.24], [-1.2, -0.37, 18.68], [-7.0, -3.02, 18.49], [-8.65, -1.52, 17.81], [-9.05, -3.18, 17.53], [-10.23, -10.36, 27.87], [-3.55, -0.11, 27.43], [-4.06, -1.7, 27.18], [-5.67, -0.12, 26.57], [-9.27, -9.21, 26.14], [-7.87, -0.06, 25.68], [-5.15, -2.73, 25.18], [-6.63, -9.7, 24.74], [-5.24, -0.55, 24.3], [-8.8, -9.67, 23.84], [-4.18, -1.58, 23.37], [-4.7, -3.18, 22.93], [-6.36, -1.54, 22.47], [-7.83, -8.52, 22.0], [-8.34, -10.12, 21.54], [-3.71, -2.02, 21.07], [-5.38, -0.39, 20.63], [-5.88, -1.99, 20.2], [-7.57, -0.38, 19.68], [-2.76, -0.86, 19.18], [-9.56, -8.96, 18.72], [-4.91, -0.85, 18.39], [-8.47, -10.03, 17.84], [-7.03, -0.92, 17.48], [-8.14, -8.21, 27.87], [-3.36, -8.71, 27.43], [-3.87, -10.31, 27.18], [-5.48, -8.72, 26.57], [-7.17, -7.06, 26.14], [-7.68, -8.67, 25.68], [-3.06, -0.58, 25.18], [-4.54, -7.55, 24.74], [-5.05, -9.15, 24.3], [-6.71, -7.52, 23.84], [-3.99, -10.19, 23.37], [-2.6, -1.03, 22.93], [-6.17, -10.15, 22.46], [-5.74, -6.37, 22.0], [-6.25, -7.97, 21.54], [-3.53, -10.64, 21.05], [-5.19, -9.0, 20.62], [-5.69, -10.6, 20.16], [-7.38, -8.97, 19.68], [-2.56, -9.51, 19.17], [-7.47, -6.78, 18.77], [-4.72, -9.37, 18.35], [-6.41, -7.8, 17.86], [-6.86, -9.46, 17.41], [-6.05, -6.06, 27.87], [-1.26, -6.56, 27.43], [-1.78, -8.15, 27.18], [-3.39, -6.57, 26.57], [-5.08, -4.91, 26.14], [-5.59, -6.51, 25.68], [-2.87, -9.19, 25.18], [-2.44, -5.4, 24.74], [-2.95, -7.0, 24.3], [-4.62, -5.36, 23.84], [-1.9, -8.04, 23.37], [-2.41, -9.64, 22.93], [-4.08, -8.01, 22.46], [-3.64, -4.22, 22.01], [-4.16, -5.82, 21.55], [-10.0, -8.5, 21.06], [-3.11, -6.86, 20.63], [-3.61, -8.46, 20.15], [-5.29, -6.8, 19.7], [-9.05, -7.36, 19.21], [-5.38, -4.59, 18.8], [-2.65, -7.25, 18.37], [-4.34, -5.62, 17.93], [-4.81, -7.21, 17.39]], "largest_force_eV_per_A": 0.079}, "run_times": ["structure search with the learned potential PET-MAD and D3 (180 atoms): 239 s on 16 vCPUs (AMD EPYC).", "r²SCAN+rVV10 relaxation of a slab in our DFT code, 5 runs (60 to 180 atoms): 36 to 509 s each on 16 vCPUs (AMD EPYC, Intel Xeon).", "r²SCAN+rVV10 single point of a slab in our DFT code, 5 runs (60 to 180 atoms): 29 to 763 s each on 16 vCPUs (Intel Xeon)."]}